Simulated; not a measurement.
{"formula": "Mg4MnTe5", "space_group": "I-4", "property": "Bader charges", "method": {"name": "r²SCAN+rVV10, with Bader's analysis of the density", "program": "our DFT code", "known_error": "In our tests on over 100 crystals, our DFT code's and VASP's mean charges of an element differed by 0.01 e in the median, and by about 0.3 e at most, in perchlorates, where our DFT code's match a calculation with all the electrons."}, "notes": ["Sites are numbered by element in the order of the structure's list, and are given only where an element's atoms differ by 0.05 e or more.", "A Bader charge is not an oxidation state: in a salt it's usually smaller, and in an alloy it also counts how the atoms share the space.", "Our own script averages the atoms' charges, and gives any maximum of the density on a bond between two like atoms of a non-metal or metalloid to those atoms.", "The values leave out spin–orbit coupling.", "The remaining notes are on the crystal's structure and ground state.", "Without a U, the gap in r²SCAN+rVV10 of a compound with moments on an open d shell can be several times too narrow.", "With spin–orbit coupling a gap in r²SCAN+rVV10 is usually too narrow, so it needn't be nearer the real one than the gap without.", "r²SCAN+rVV10 can choose the wrong magnetic order, or give one to a crystal that really has none."], "caution": "The crystal's structure or ground state is in some doubt; see the notes after the results.", "structure": {"cell": {"a": 10.139, "c": 6.414}, "sites": [["Mg", "8g", 0.1003, 0.299, 0.4995], ["Mn", "2a", 0, 0, 0], ["Te", "2c", 0, 0.5, 0.25], ["Te", "8g", 0.0981, 0.8026, 0.7545]], "relaxed_in": "r²SCAN+rVV10", "starting_structure": "a calculated one, made by putting other elements into a structure from the Materials Project or the Crystallography Open Database and relaxing it with the learned potential PET-OMat"}, "values": {"mean_charges_e": {"Mg": 1.6, "Mn": 0.99, "Te": -1.48}, "charges_of_unlike_sites_e": {"Te1": -1.6, "Te2": -1.45}, "mean_basin_volumes_Å3": {"Mg": 7.6, "Mn": 17.4, "Te": 56.3}}, "ground_state": {"method": "r²SCAN+rVV10", "program": "our DFT code", "energy_above_hull_meV_per_atom": 11, "magnetic_order": "antiferromagnetic"}, "notes_on_the_results": {"notes": ["The remaining notes are on the crystal's structure and ground state.", "The ground state's band edges weren't searched for again with spin–orbit coupling, so its gap with that may be too wide."]}, "run_times": {"this_property": ["Our DFT code, r²SCAN+rVV10 single point with Bader charges (20 atoms, 80 k-points, spin-polarised): 62 s on 16 vCPUs (AMD EPYC)."]}}